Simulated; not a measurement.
{"material": "ZnS₀.₅Te₀.₅/In₀.₃₁₂₅Ga₀.₆₈₇₅As on In₀.₃₁₂₅Ga₀.₆₈₇₅As(110)", "family": "junctions between semiconductors of different families", "design": {"substrate": "In0.3125Ga0.6875As", "face": "110", "first": "ZnS0.5Te0.5", "second": "In0.3125Ga0.6875As"}, "junction": "ZnS₀.₅Te₀.₅/In₀.₃₁₂₅Ga₀.₆₈₇₅As on In₀.₃₁₂₅Ga₀.₆₈₇₅As(110)", "substrate": "In0.3125Ga0.6875As", "face": "110", "method": "VASP. Each layer is strained to the substrate's lattice and relaxed in r²SCAN+rVV10. Its band edges are HSE06's, plus the shift that spin–orbit coupling gives the valence edge in r²SCAN. A superlattice of the two, relaxed in r²SCAN, lines them up. An alloy's conduction edge is the centre of its lowest unfolded valley. Its valence edge comes from the centre of its cell's three top levels, split again by the standard three-band formula, with its parents' calculated splitting under this strain and the cell's own strength of spin–orbit coupling.", "check_against_measurements": {"summary": "Against 14 measured junctions between families, the barrier for holes missed by 0.38 eV on average and by up to 0.75. Ten have germanium or its tin alloy as one side, six of them from one laboratory, and all ten steps came out too large in size. Only two join a III–V to a II–VI, and both came out about 0.2 eV too small. The other two, with silicon and copper chloride, came out 0.6 eV too small, and silicon-rich layers were left out of these rules after that was seen. Ten were measured on (001), where the offset depends on the interface's make-up, and all were calculated on (110). Barriers for electrons missed by 0.34 on average, their changes were no better than predicting none, and the gaps weren't scored.", "properties": {"barrier for holes": {"bar": "missed, with values 0.38 eV off on average against a bar of 0.34, though its error in a change is 0.17 where predicting no change has 0.49", "least_change_taken_as_resolved": "0.65 eV"}}, "failed": {"barrier for electrons": "an error in a change of 0.34 eV, against a bar of 0.17 and 0.33 for predicting no change"}}, "limits": "The atoms are at rest and the interfaces abrupt. Each layer is taken as coherent and uniform, whether or not it could be grown so. This method's gaps are mostly too small, by up to about 0.3 eV in cubic III–V compounds, 0.5 in cubic II–VI ones and 0.9 in ZnO, so it can close a narrow gap that is really open. Real interfaces between families mix and dope each other, which is left out. Against the centre of the top levels in cells of 256 atoms, in r²SCAN without spin–orbit coupling, an alloy's valence edge was mostly within 0.04 eV, but up to 0.12 too low in alloys of very unlike anions, whose highest, partly localised level lay up to 0.18 above it. The small cell also mixes the valleys, so the conduction edge can lie 0.3 eV above the cell's lowest level, and is then uncertain by about 0.1.", "definition": "A barrier is the step in energy that a carrier meets in passing from the first layer into the second, as the mean of the superlattice's two interfaces. For electrons it is the second layer's conduction edge less the first's, and for holes the first layer's valence edge less the second's.", "barriers_eV": {"HSE06": {"electrons": -0.759, "holes": -0.527}, "HSE06 with spin–orbit coupling": {"electrons": -0.759, "holes": -0.487}}, "alignment_as_calculated": "of type I, with both carriers in the second layer, though its smaller barrier is near enough to zero for the method's error to change the type", "first_layer": {"material": "ZnS0.5Te0.5", "cell": "one special quasirandom structure of 32 atoms", "unstrained_a_by_Vegards_law_A": 5.729, "mean_strain_in_plane_percent": 1.01, "strain_along_growth_axis_percent": -0.61, "mean_tensile_stress_in_plane_GPa": 1.4, "mean_bond_lengths_A": {"Zn–S": 2.378, "Zn–Te": 2.621}, "band_gap_eV": {"HSE06": 2.193, "HSE06 with spin–orbit coupling": 2.045}, "HSE06_valleys_above_conduction_edge_eV": {"Γ": [0.0], "L": [0.8, 0.79, 0.91, 0.92], "X": [1.03, 1.03, 0.97], "Δ": [1.12, 1.12, 1.06]}, "splitting_of_top_two_valence_bands_from_its_parents_under_this_strain_eV": 0.073, "small_cells_own_highest_level_above_the_valence_edge_eV": 0.143, "structure_before_relaxing": {"cell_A": [[8.184, 0.0, 0.0], [0.0, 11.574, 0.0], [0.0, 0.0, 8.053]], "symbols": ["Zn", "S", "Zn", "S", "Zn", "S", "Zn", "S", "Zn", "Te", "Zn", "S", "Zn", "S", "Zn", "Te", "Zn", "Te", "Zn", "S", "Zn", "S", "Zn", "Te", "Zn", "Te", "Zn", "Te", "Zn", "Te", "Zn", "Te"], "positions_A": [[0.0, 0.0, 1.007], [0.0, 1.447, 3.02], [2.046, 2.894, 3.02], [2.046, 4.34, 1.007], [0.0, 0.0, 5.033], [0.0, 1.447, 7.047], [2.046, 2.894, 7.047], [2.046, 4.34, 5.033], [0.0, 5.787, 1.007], [0.0, 7.234, 3.02], [2.046, 8.68, 3.02], [2.046, 10.127, 1.007], [0.0, 5.787, 5.033], [0.0, 7.234, 7.047], [2.046, 8.68, 7.047], [2.046, 10.127, 5.033], [4.092, 0.0, 1.007], [4.092, 1.447, 3.02], [6.138, 2.894, 3.02], [6.138, 4.34, 1.007], [4.092, 0.0, 5.033], [4.092, 1.447, 7.047], [6.138, 2.894, 7.047], [6.138, 4.34, 5.033], [4.092, 5.787, 1.007], [4.092, 7.234, 3.02], [6.138, 8.68, 3.02], [6.138, 10.127, 1.007], [4.092, 5.787, 5.033], [4.092, 7.234, 7.047], [6.138, 8.68, 7.047], [6.138, 10.127, 5.033]]}, "structure_after_relaxing": {"cell_A": [[8.184, 0.0, 0.0], [0.0, 11.574, 0.0], [0.0, 0.0, 8.052]], "symbols": ["Zn", "S", "Zn", "S", "Zn", "S", "Zn", "S", "Zn", "Te", "Zn", "S", "Zn", "S", "Zn", "Te", "Zn", "Te", "Zn", "S", "Zn", "S", "Zn", "Te", "Zn", "Te", "Zn", "Te", "Zn", "Te", "Zn", "Te"], "positions_A": [[0.14, 0.175, 0.999], [0.068, 1.549, 2.964], [1.903, 3.036, 3.013], [1.999, 4.252, 0.958], [0.017, 0.346, 5.033], [0.043, 1.544, 7.098], [2.023, 2.881, 7.064], [1.972, 4.238, 5.087], [0.017, 5.596, 0.86], [0.05, 7.159, 2.981], [2.034, 8.862, 2.831], [1.977, 10.238, 0.935], [0.166, 5.762, 5.203], [0.076, 7.136, 7.109], [1.888, 8.672, 7.207], [2.003, 10.222, 5.076], [3.91, 0.014, 0.837], [4.063, 1.539, 2.977], [6.325, 2.884, 2.847], [6.2, 4.252, 0.949], [4.091, 0.191, 5.227], [4.04, 1.564, 7.116], [6.149, 2.745, 7.198], [6.176, 4.271, 5.068], [4.096, 5.428, 0.989], [4.019, 7.143, 2.967], [6.12, 8.664, 3.025], [6.168, 10.217, 0.953], [3.887, 5.583, 5.038], [4.057, 7.158, 7.089], [6.339, 8.487, 7.049], [6.192, 10.229, 5.091]]}}, "second_layer": {"material": "In0.3125Ga0.6875As", "cell": "one special quasirandom structure of 32 atoms", "unstrained_a_by_Vegards_law_A": 5.787, "mean_strain_in_plane_percent": 0.0, "strain_along_growth_axis_percent": 0.02, "mean_tensile_stress_in_plane_GPa": -0.1, "mean_bond_lengths_A": {"Ga–As": 2.465, "In–As": 2.601}, "band_gap_eV": {"HSE06": 0.907, "HSE06 with spin–orbit coupling": 0.798}, "HSE06_valleys_above_conduction_edge_eV": {"Γ": [0.0], "L": [0.73, 0.72, 0.71, 0.7], "Δ": [1.16, 1.17, 1.08], "X": [1.16, 1.16, 1.09]}, "splitting_of_top_two_valence_bands_from_its_parents_under_this_strain_eV": 0.0, "small_cells_own_highest_level_above_the_valence_edge_eV": 0.016, "structure_before_relaxing": {"cell_A": [[8.184, 0.0, 0.0], [0.0, 11.574, 0.0], [0.0, 0.0, 8.184]], "symbols": ["In", "As", "Ga", "As", "In", "As", "In", "As", "Ga", "As", "In", "As", "Ga", "As", "Ga", "As", "In", "As", "Ga", "As", "Ga", "As", "Ga", "As", "Ga", "As", "Ga", "As", "Ga", "As", "Ga", "As"], "positions_A": [[0.0, 0.0, 1.023], [0.0, 1.447, 3.069], [2.046, 2.894, 3.069], [2.046, 4.34, 1.023], [0.0, 0.0, 5.115], [0.0, 1.447, 7.161], [2.046, 2.894, 7.161], [2.046, 4.34, 5.115], [0.0, 5.787, 1.023], [0.0, 7.234, 3.069], [2.046, 8.68, 3.069], [2.046, 10.127, 1.023], [0.0, 5.787, 5.115], [0.0, 7.234, 7.161], [2.046, 8.68, 7.161], [2.046, 10.127, 5.115], [4.092, 0.0, 1.023], [4.092, 1.447, 3.069], [6.138, 2.894, 3.069], [6.138, 4.34, 1.023], [4.092, 0.0, 5.115], [4.092, 1.447, 7.161], [6.138, 2.894, 7.161], [6.138, 4.34, 5.115], [4.092, 5.787, 1.023], [4.092, 7.234, 3.069], [6.138, 8.68, 3.069], [6.138, 10.127, 1.023], [4.092, 5.787, 5.115], [4.092, 7.234, 7.161], [6.138, 8.68, 7.161], [6.138, 10.127, 5.115]]}, "structure_after_relaxing": {"cell_A": [[8.184, 0.0, 0.0], [0.0, 11.574, 0.0], [0.0, 0.0, 8.185]], "symbols": ["In", "As", "Ga", "As", "In", "As", "In", "As", "Ga", "As", "In", "As", "Ga", "As", "Ga", "As", "In", "As", "Ga", "As", "Ga", "As", "Ga", "As", "Ga", "As", "Ga", "As", "Ga", "As", "Ga", "As"], "positions_A": [[-0.04, -0.001, 1.032], [0.005, 1.625, 3.071], [2.065, 2.983, 3.088], [2.056, 4.45, 1.113], [-0.031, -0.0, 5.109], [-0.104, 1.559, 7.165], [2.07, 2.969, 7.149], [2.047, 4.474, 5.029], [-0.037, 5.787, 1.022], [-0.103, 7.151, 3.081], [2.059, 8.612, 3.09], [2.043, 10.039, 0.925], [-0.035, 5.788, 5.115], [0.001, 7.206, 7.145], [2.063, 8.611, 7.14], [2.143, 10.133, 5.209], [4.128, -0.001, 1.031], [4.092, 1.533, 3.162], [6.122, 2.967, 3.086], [6.119, 4.343, 1.009], [4.134, -0.001, 5.115], [4.201, 1.466, 7.071], [6.118, 2.965, 7.147], [6.135, 4.365, 5.13], [4.121, 5.786, 1.022], [4.192, 7.128, 3.071], [6.12, 8.595, 3.086], [6.136, 9.925, 1.035], [4.124, 5.787, 5.116], [4.09, 7.183, 7.159], [6.121, 8.596, 7.143], [6.051, 10.016, 5.1]]}}, "superlattice_before_relaxing": {"cell_A": [[8.184, 0.0, 0.0], [0.0, 11.574, 0.0], [0.0, 0.0, 32.475]], "symbols": ["Zn", "S", "Zn", "S", "Zn", "S", "Zn", "S", "Zn", "Te", "Zn", "S", "Zn", "S", "Zn", "Te", "Zn", "Te", "Zn", "S", "Zn", "S", "Zn", "Te", "Zn", "Te", "Zn", "Te", "Zn", "Te", "Zn", "Te", "Zn", "S", "Zn", "S", "Zn", "S", "Zn", "S", "Zn", "Te", "Zn", "S", "Zn", "S", "Zn", "Te", "Zn", "Te", "Zn", "S", "Zn", "S", "Zn", "Te", "Zn", "Te", "Zn", "Te", "Zn", "Te", "Zn", "Te", "In", "As", "Ga", "As", "In", "As", "In", "As", "Ga", "As", "In", "As", "Ga", "As", "Ga", "As", "In", "As", "Ga", "As", "Ga", "As", "Ga", "As", "Ga", "As", "Ga", "As", "Ga", "As", "Ga", "As", "In", "As", "Ga", "As", "In", "As", "In", "As", "Ga", "As", "In", "As", "Ga", "As", "Ga", "As", "In", "As", "Ga", "As", "Ga", "As", "Ga", "As", "Ga", "As", "Ga", "As", "Ga", "As", "Ga", "As"], "positions_A": [[0.14, 0.175, 0.999], [0.068, 1.549, 2.964], [1.903, 3.036, 3.013], [1.999, 4.252, 0.958], [0.017, 0.346, 5.033], [0.043, 1.544, 7.098], [2.023, 2.881, 7.064], [1.972, 4.238, 5.087], [0.017, 5.596, 0.86], [0.05, 7.159, 2.981], [2.034, 8.862, 2.831], [1.977, 10.238, 0.935], [0.166, 5.762, 5.203], [0.076, 7.136, 7.109], [1.888, 8.672, 7.207], [2.003, 10.222, 5.076], [3.91, 0.014, 0.837], [4.063, 1.539, 2.977], [6.325, 2.884, 2.847], [6.2, 4.252, 0.949], [4.091, 0.191, 5.227], [4.04, 1.564, 7.116], [6.149, 2.745, 7.198], [6.176, 4.271, 5.068], [4.096, 5.428, 0.989], [4.019, 7.143, 2.967], [6.12, 8.664, 3.025], [6.168, 10.217, 0.953], [3.887, 5.583, 5.038], [4.057, 7.158, 7.089], [6.339, 8.487, 7.049], [6.192, 10.229, 5.091], [0.14, 0.175, 9.052], [0.068, 1.549, 11.016], [1.903, 3.036, 11.065], [1.999, 4.252, 9.011], [0.017, 0.346, 13.085], [0.043, 1.544, 15.151], [2.023, 2.881, 15.116], [1.972, 4.238, 13.14], [0.017, 5.596, 8.912], [0.05, 7.159, 11.033], [2.034, 8.862, 10.883], [1.977, 10.238, 8.987], [0.166, 5.762, 13.256], [0.076, 7.136, 15.161], [1.888, 8.672, 15.26], [2.003, 10.222, 13.128], [3.91, 0.014, 8.89], [4.063, 1.539, 11.029], [6.325, 2.884, 10.9], [6.2, 4.252, 9.002], [4.091, 0.191, 13.279], [4.04, 1.564, 15.168], [6.149, 2.745, 15.25], [6.176, 4.271, 13.12], [4.096, 5.428, 9.042], [4.019, 7.143, 11.019], [6.12, 8.664, 11.078], [6.168, 10.217, 9.005], [3.887, 5.583, 13.09], [4.057, 7.158, 15.142], [6.339, 8.487, 15.102], [6.192, 10.229, 13.144], [8.144, 11.573, 17.137], [0.005, 1.625, 19.176], [2.065, 2.983, 19.193], [2.056, 4.45, 17.218], [8.153, 11.574, 21.214], [8.08, 1.559, 23.269], [2.07, 2.969, 23.254], [2.047, 4.474, 21.134], [8.147, 5.787, 17.127], [8.081, 7.151, 19.186], [2.059, 8.612, 19.195], [2.043, 10.039, 17.03], [8.149, 5.788, 21.22], [0.001, 7.206, 23.249], [2.063, 8.611, 23.244], [2.143, 10.133, 21.314], [4.128, 11.573, 17.135], [4.092, 1.533, 19.267], [6.122, 2.967, 19.191], [6.119, 4.343, 17.114], [4.134, 11.573, 21.22], [4.201, 1.466, 23.176], [6.118, 2.965, 23.251], [6.135, 4.365, 21.235], [4.121, 5.786, 17.127], [4.192, 7.128, 19.175], [6.12, 8.595, 19.191], [6.136, 9.925, 17.14], [4.124, 5.787, 21.221], [4.09, 7.183, 23.264], [6.121, 8.596, 23.248], [6.051, 10.016, 21.205], [8.144, 11.573, 25.322], [0.005, 1.625, 27.361], [2.065, 2.983, 27.379], [2.056, 4.45, 25.403], [8.153, 11.574, 29.399], [8.08, 1.559, 31.455], [2.07, 2.969, 31.439], [2.047, 4.474, 29.319], [8.147, 5.787, 25.312], [8.081, 7.151, 27.372], [2.059, 8.612, 27.38], [2.043, 10.039, 25.215], [8.149, 5.788, 29.405], [0.001, 7.206, 31.435], [2.063, 8.611, 31.43], [2.143, 10.133, 29.499], [4.128, 11.573, 25.321], [4.092, 1.533, 27.452], [6.122, 2.967, 27.376], [6.119, 4.343, 25.3], [4.134, 11.573, 29.405], [4.201, 1.466, 31.361], [6.118, 2.965, 31.437], [6.135, 4.365, 29.42], [4.121, 5.786, 25.312], [4.192, 7.128, 27.361], [6.12, 8.595, 27.376], [6.136, 9.925, 25.325], [4.124, 5.787, 29.406], [4.09, 7.183, 31.449], [6.121, 8.596, 31.434], [6.051, 10.016, 29.39]]}, "superlattice_after_relaxing": {"cell_A": [[8.184, 0.0, 0.0], [0.0, 11.574, 0.0], [0.0, 0.0, 32.475]], "symbols": ["Zn", "S", "Zn", "S", "Zn", "S", "Zn", "S", "Zn", "Te", "Zn", "S", "Zn", "S", "Zn", "Te", "Zn", "Te", "Zn", "S", "Zn", "S", "Zn", "Te", "Zn", "Te", "Zn", "Te", "Zn", "Te", "Zn", "Te", "Zn", "S", "Zn", "S", "Zn", "S", "Zn", "S", "Zn", "Te", "Zn", "S", "Zn", "S", "Zn", "Te", "Zn", "Te", "Zn", "S", "Zn", "S", "Zn", "Te", "Zn", "Te", "Zn", "Te", "Zn", "Te", "Zn", "Te", "In", "As", "Ga", "As", "In", "As", "In", "As", "Ga", "As", "In", "As", "Ga", "As", "Ga", "As", "In", "As", "Ga", "As", "Ga", "As", "Ga", "As", "Ga", "As", "Ga", "As", "Ga", "As", "Ga", "As", "In", "As", "Ga", "As", "In", "As", "In", "As", "Ga", "As", "In", "As", "Ga", "As", "Ga", "As", "In", "As", "Ga", "As", "Ga", "As", "Ga", "As", "Ga", "As", "Ga", "As", "Ga", "As", "Ga", "As"], "positions_A": [[0.14, 0.08, 1.087], [0.058, 1.529, 2.998], [1.904, 3.028, 3.027], [2.022, 4.38, 1.057], [0.013, 0.326, 5.046], [0.045, 1.525, 7.094], [2.029, 2.859, 7.072], [1.973, 4.209, 5.103], [-0.01, 5.663, 0.804], [0.048, 7.114, 3.006], [2.029, 8.802, 2.813], [2.004, 10.126, 0.889], [0.162, 5.722, 5.218], [0.071, 7.115, 7.11], [1.891, 8.644, 7.161], [1.997, 10.2, 5.038], [3.924, -0.067, 0.863], [4.049, 1.503, 2.967], [6.301, 2.86, 2.776], [6.151, 4.301, 0.882], [4.082, 0.166, 5.225], [4.04, 1.531, 7.117], [6.148, 2.723, 7.162], [6.174, 4.231, 5.022], [4.101, 5.618, 0.821], [4.019, 7.117, 2.952], [6.122, 8.591, 3.046], [6.157, 10.107, 0.946], [3.89, 5.545, 5.018], [4.062, 7.133, 7.064], [6.337, 8.477, 7.045], [6.189, 10.212, 5.075], [0.139, 0.139, 9.02], [0.066, 1.526, 10.965], [1.904, 3.015, 11.035], [2.005, 4.245, 9.001], [0.013, 0.306, 13.003], [0.019, 1.574, 15.001], [2.028, 2.917, 15.106], [1.966, 4.222, 13.098], [0.016, 5.585, 8.924], [0.049, 7.137, 11.055], [2.035, 8.827, 10.829], [1.979, 10.206, 8.942], [0.149, 5.723, 13.28], [0.028, 7.077, 15.226], [1.866, 8.584, 15.177], [1.995, 10.175, 13.068], [3.915, -0.024, 8.889], [4.059, 1.504, 11.022], [6.319, 2.856, 10.861], [6.201, 4.232, 8.969], [4.081, 0.139, 13.266], [4.069, 1.579, 15.106], [6.148, 2.803, 15.227], [6.172, 4.255, 13.064], [4.109, 5.421, 9.03], [4.023, 7.122, 11.027], [6.121, 8.647, 11.119], [6.171, 10.18, 9.023], [3.891, 5.536, 13.093], [4.076, 7.143, 15.138], [6.334, 8.542, 15.249], [6.196, 10.195, 13.206], [8.165, 11.662, 17.114], [-0.001, 1.658, 19.187], [2.058, 3.002, 19.187], [2.041, 4.316, 17.116], [8.155, 11.577, 21.21], [8.08, 1.576, 23.269], [2.068, 2.992, 23.242], [2.052, 4.508, 21.122], [8.174, 5.699, 17.223], [8.092, 7.196, 19.178], [2.063, 8.676, 19.191], [2.013, 10.102, 17.022], [8.158, 5.831, 21.218], [0.008, 7.235, 23.254], [2.067, 8.64, 23.282], [2.151, 10.15, 21.345], [4.103, 11.596, 17.146], [4.097, 1.565, 19.275], [6.13, 3.005, 19.263], [6.148, 4.275, 17.168], [4.137, 11.595, 21.224], [4.206, 1.499, 23.176], [6.126, 2.997, 23.28], [6.136, 4.416, 21.281], [4.108, 5.628, 17.292], [4.189, 7.161, 19.194], [6.125, 8.662, 19.189], [6.164, 10.011, 17.155], [4.121, 5.839, 21.247], [4.092, 7.212, 23.292], [6.127, 8.62, 23.263], [6.048, 10.029, 21.23], [8.148, 11.617, 25.353], [0.003, 1.649, 27.417], [2.063, 3.008, 27.394], [2.055, 4.462, 25.406], [8.15, 11.635, 29.5], [8.111, 1.522, 31.645], [2.064, 2.939, 31.404], [2.051, 4.507, 29.331], [8.155, 5.807, 25.303], [8.08, 7.178, 27.348], [2.058, 8.642, 27.419], [2.043, 10.073, 25.253], [8.159, 5.828, 29.378], [0.016, 7.224, 31.394], [2.06, 8.642, 31.419], [2.145, 10.193, 29.53], [4.127, 11.61, 25.326], [4.096, 1.571, 27.457], [6.127, 3.005, 27.413], [6.125, 4.367, 25.329], [4.133, 11.642, 29.426], [4.178, 1.429, 31.456], [6.133, 2.899, 31.441], [6.138, 4.388, 29.466], [4.119, 5.8, 25.317], [4.195, 7.158, 27.346], [6.123, 8.633, 27.345], [6.14, 9.969, 25.313], [4.121, 5.836, 29.389], [4.079, 7.189, 31.431], [6.128, 8.555, 31.271], [6.049, 10.074, 29.336]]}, "run_times": ["r²SCAN+rVV10 relaxation of a strained layer in VASP, 2 runs (32 atoms): 2,364 to 2,716 s each on 16 vCPUs (AMD EPYC).", "r²SCAN and HSE06 levels of a strained layer in VASP, 2 runs (32 atoms): 1,785 to 1,938 s each on 16 vCPUs (AMD EPYC, Intel Xeon).", "r²SCAN levels of a strained layer, without and with spin–orbit coupling, in VASP, 2 runs (32 atoms): 686 to 1,150 s each on 16 vCPUs (Intel Xeon).", "r²SCAN relaxation of the superlattice in VASP (128 atoms): 1,901 s on 60 vCPUs (Intel Xeon)."]}